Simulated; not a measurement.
{"formula": "AlSn4Se6", "space_group": "P1", "property": "Bader charges", "method": {"name": "r²SCAN+rVV10, with Bader's analysis of the density", "program": "our DFT code", "known_error": "In our tests on over 100 crystals, our DFT code's and VASP's mean charges of an element differed by 0.01 e in the median, and by about 0.3 e at most, in perchlorates, where our DFT code's match a calculation with all the electrons."}, "notes": ["Sites are numbered by element in the order of the structure's list, and are given only where an element's atoms differ by 0.05 e or more.", "A Bader charge is not an oxidation state: in a salt it's usually smaller, and in an alloy it also counts how the atoms share the space.", "Our own script averages the atoms' charges, and gives any maximum of the density on a bond between two like atoms of a non-metal or metalloid to those atoms.", "The values leave out spin–orbit coupling."], "caution": "The crystal's structure or ground state is in some doubt; see the notes after the results.", "structure": {"cell": {"a": 7.156, "b": 9.18, "c": 11.856, "alpha": 77.67, "beta": 74.06, "gamma": 64.78}, "sites": [["Al", "1a", 0, 0, 0], ["Al", "1a", 0.4773, 0.5372, 0.5078], ["Sn", "1a", 0.0597, 0.5085, 0.4183], ["Sn", "1a", 0.1219, 0.7243, 0.7527], ["Sn", "1a", 0.4033, 0.393, 0.1041], ["Sn", "1a", 0.5072, 0.0178, 0.5462], ["Sn", "1a", 0.5255, 0.8532, 0.2652], ["Sn", "1a", 0.5485, 0.959, 0.9212], ["Sn", "1a", 0.7775, 0.3629, 0.7977], ["Sn", "1a", 0.8709, 0.1909, 0.3197], ["Se", "1a", 0.072, 0.0602, 0.7924], ["Se", "1a", 0.1975, 0.4617, 0.6228], ["Se", "1a", 0.2826, 0.1917, 0.2792], ["Se", "1a", 0.3154, 0.8266, 0.063], ["Se", "1a", 0.3032, 0.8249, 0.5345], ["Se", "1a", 0.426, 0.2667, 0.8993], ["Se", "1a", 0.5623, 0.5058, 0.3047], ["Se", "1a", 0.7119, 0.8178, 0.7318], ["Se", "1a", 0.796, 0.355, 0.566], ["Se", "1a", 0.8263, 0.8451, 0.3801], ["Se", "1a", 0.8358, 0.8093, 0.0463], ["Se", "1a", 0.8358, 0.2488, 0.0848]], "relaxed_in": "r²SCAN+rVV10", "starting_structure": "a calculated one from the Alexandria database"}, "values": {"mean_charges_e": {"Al": 2.22, "Sn": 0.96, "Se": -1.01}, "charges_of_unlike_sites_e": {"Sn1": 0.89, "Sn2": 0.92, "Sn3": 0.91, "Sn4": 0.91, "Sn5": 0.95, "Sn6": 1.26, "Sn7": 0.91, "Sn8": 0.91, "Se1": -1.16, "Se2": -1.12, "Se3": -0.88, "Se4": -1.03, "Se5": -1.1, "Se6": -0.74, "Se7": -1.16, "Se8": -0.76, "Se9": -1.13, "Se10": -0.87, "Se11": -1.04, "Se12": -1.12}, "mean_basin_volumes_Å3": {"Al": 6.0, "Sn": 27.9, "Se": 36.2}}, "ground_state": {"method": "r²SCAN+rVV10", "program": "our DFT code", "energy_above_hull_meV_per_atom": 100, "magnetic_order": "none"}, "notes_on_the_results": {"notes": ["The remaining notes are on the crystal's structure and ground state.", "In r²SCAN+rVV10, a gap as narrow as this crystal's is often half the real one, or less."]}, "run_times": {"this_property": ["Our DFT code, r²SCAN+rVV10 single point with Bader charges (22 atoms, 72 k-points): 74 s on 16 vCPUs (AMD EPYC)."]}}